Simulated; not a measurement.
{"formula": "SrEuGe2N4", "space_group": "I-4", "property": "magnetic ground state among collinear orders", "method": {"name": "r²SCAN", "program": "dft", "known_error": "On compounds whose moments are Eu's in our tests, it told rightly whether a magnet has a net moment or is an antiferromagnet in 40 of 65, gave a net moment to 25 of the 51 antiferromagnets, and gave moments to all 6 that have no magnetic order. Its competing phases and elements may have used any of our builds. Put on one zero, their energies agreed within 0.13 meV per atom in nine of ten, but about one magnetic run in fifty ended in another state."}, "notes": ["The moments are spins alone, and a site's is that within a sphere whose radius is about 0.4 of its atom's shortest bond.", "r²SCAN can make the volume of a compound of divalent Eu 5% too small.", "r²SCAN puts europium's filled 4f states too high, so the real gap may be much wider than r²SCAN's."], "caution": "Some of these results are doubtful; see the notes after them.", "values": {"magnetic_order": "ferromagnetic", "kind_of_order_is_decided_in_this_method": true, "net_moment_μB_per_formula_unit": 7.0, "magnetisation_T": 0.72, "site_moments_μB": {"Eu": 6.74}, "list_of_orders": [{"order": "parallel spins", "energy_meV_per_magnetic_atom": 0}, {"order": "spins opposed in half of the Eu–Eu pairs at 5.36 Å, none at 5.63 Å and all at 7.17 Å", "energy_meV_per_magnetic_atom": 2.3}, {"order": "spins opposed in half of the Eu–Eu pairs at 5.36 Å, half at 5.63 Å and all at 7.17 Å", "energy_meV_per_magnetic_atom": 2.7}, {"order": "spins opposed in half of the Eu–Eu pairs at 5.36 Å, all at 5.63 Å and all at 7.17 Å", "energy_meV_per_magnetic_atom": 2.7}, {"order": "spins opposed in all of the Eu–Eu pairs at 5.36 Å, none at 5.63 Å and none at 7.17 Å", "energy_meV_per_magnetic_atom": 4.4}]}, "structure": {"cell": {"a": 5.63, "c": 7.17}, "sites": [["Sr", "2a", 0, 0, 0], ["Eu", "2c", 0, 0.5, 0.25], ["Ge", "2b", 0, 0, 0.5], ["Ge", "2d", 0, 0.5, 0.75], ["N", "8g", 0.1521, 0.2489, 0.6259]], "relaxed_in": "r²SCAN", "starting_structure": "a calculated one from the Open Quantum Materials Database"}, "ground_state": {"method": "r²SCAN", "program": "dft", "energy_above_hull_meV_per_atom": 37}, "notes_on_the_results": {"notes": ["By their coarse meshes of k-points, the list's energies can be several meV off.", "This is the lowest state found from seven collinear starts. The list's distances and energies, per Eu, are from rougher runs with fewer k-points, on the structure relaxed from parallel spins. With the full k-points, and relaxed only where that promised a gain, the best other state of short period (spins opposed in half of the pairs at 5.36 Å, half at 5.63 Å and all at 7.17 Å) lies 2.7 meV per Eu higher. An order that turns over less often, as with two layers up and two down, or unevenly, as with one spin in four, lies closer to parallel spins, at +2.3 meV per Eu with the full k-points, but isn't counted as the best other state. The list leaves out further states, from +2.7 up."]}}